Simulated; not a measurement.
{"formula": "ZrTiAuIn", "space_group": "P4mm", "property": "electric field gradients and quadrupole couplings", "method": {"name": "r²SCAN", "program": "dft", "known_error": "These runs use the DFT code's usual PAW data, as the ground state did."}, "notes": ["The gradients are for atoms at rest. Vzz is the tensor's principal value of largest size. A coupling is the size of eQVzz/h, for the isotope's tabulated quadrupole moment Q (Stone, IAEA, INDC(NDS)-0833, 2021).", "Spin–orbit coupling is left out, which can move the gradients at and beside Au and In. In our tests it moved some heavy elements' by next to nothing, and Bi's in Bi₂Se₃ by over half.", "The gradients are those of the magnetic state, whose order, uneven filling of the orbitals or slight distortion can give a site a gradient or an asymmetry that the structure's symmetry forbids. Where it makes a site's atoms differ, the largest is given. An NQR line leaves out the hyperfine field of that order, which would split it.", "The remaining notes are on the crystal's structure and ground state.", "r²SCAN can give a metal moments that are too large, or that the real one lacks, and can choose the wrong order."], "caution": "Some of these results are doubtful; see the notes after them.", "structure": {"cell": {"a": 3.051, "c": 8.322}, "sites": [["Zr", "1a", 0, 0, 0], ["Ti", "1a", 0, 0, 0.4694], ["Au", "1b", 0.5, 0.5, 0.2496], ["In", "1b", 0.5, 0.5, 0.7245]], "relaxed_in": "r²SCAN", "starting_structure": "a calculated one from the Alexandria database"}, "values": {"sites": {"Zr": {"Vzz_1e21_V_per_m2": 3.06, "asymmetry": 0.0, "isotope": "91Zr", "quadrupole_coupling_size_MHz": 13.0, "highest_NQR_line_MHz": 3.91}, "Ti": {"Vzz_1e21_V_per_m2": 1.95, "asymmetry": 0.0, "isotope": "49Ti", "quadrupole_coupling_size_MHz": 11.7, "highest_NQR_line_MHz": 2.5}, "Au": {"Vzz_1e21_V_per_m2": -22.6, "asymmetry": 0.0, "Vzz_axis": "along c", "isotope": "197Au", "quadrupole_coupling_size_MHz": 299, "highest_NQR_line_MHz": 150}, "In": {"Vzz_1e21_V_per_m2": -13.6, "asymmetry": 0.0, "isotope": "115In", "quadrupole_coupling_size_MHz": 254, "highest_NQR_line_MHz": 42.3}}}, "ground_state": {"method": "r²SCAN", "program": "dft", "energy_above_hull_meV_per_atom": 99, "magnetic_order": "ferromagnetic", "kind_of_order_is_decided_in_this_method": false}, "notes_on_the_results": {"notes": ["By Löwdin's projections in the DFT code, Au's d orbitals hold 9.55 electrons, and dxy + dx²−y² − (dxz + dyz)/2 − dz² is +0.04, with z along the axis of Vzz. These counts move charge from anions to cations, so they compare only between sites with like neighbours, and to about 0.03 electron. A positive imbalance makes Vzz more positive, but uneven p orbitals, which aren't counted, often outweigh it.", "The gradient at Au is less sure than the known error says. Those of linear gold(I) were 11 to 38% too small, and those of square-planar gold(III) up to 1.9 mm/s off, most of all where the measured one is near zero.", "At Zr, Ti and In, a coarser mesh of k-points may change the gradient by up to a quarter, or by 0.04 × 10²¹ V/m² where it is small.", "The remaining notes are on the crystal's structure and ground state.", "The magnetic order is undecided, since the lowest states are too close to rank with confidence."]}, "run_times": {"this_property": ["r²SCAN single point with electric field gradients (4 atoms, 12,996 k-points, spin-polarised): 2.7 min on 16 vCPUs (Intel Xeon).", "r²SCAN single point with electric field gradients on a coarser k-mesh as a check (4 atoms, 5,054 k-points, spin-polarised): 5.6 min on 4 vCPUs (Intel Xeon).", "r²SCAN single point (4 atoms, 3,072 k-points, spin-polarised): 4.1 min on 4 vCPUs (Intel Xeon).", "Together these used 82 vCPU-minutes."]}}